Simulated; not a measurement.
{"material": "amorphous SiO₂/largely crystalline HfO₂ with an oxide layer of 75% Yb and 25% Ta", "family": "dipole layers between amorphous silica and largely crystalline hafnia", "design": {"dopant": "Yb", "codopant": "Ta", "share": 25}, "added_cations_1e14_per_cm2": {"Ta": 1.81, "Yb": 5.44}, "method": "Learned potentials made this structure. NEP89 quenched the two films, and PET-MAD relaxed them, and then, with every mass set to 25 u, melted the middle of the stack at 5000 K, held it at 3200 K for 4.5 ps, cooled it to 1400 K in 9 ps and then to 100 K, and relaxed it. r²SCAN in VASP at 420 eV (PAW, Γ point, dipole correction) then relaxed it for up to 12 steps, towards 0.12 eV/Å. Atoms tagged 0 stayed where the potentials put them, and those tagged 2 moved as one body. A threshold shift is the vacuum step of a blank, which is the same stack with a layer of HfO₂, less this stack's. The learned potential is poor for open 4f shells, so it melted Lu in place of Yb, and only the DFT relaxation tells the two apart. There Yb is trivalent, with its 4f electrons held in the core, so their levels are left out of the gap. Our DFT code has no PAW file of Eu, Gd or Yb with 4f in the core, so VASP calculated these cells. The undoped ones are our DFT code's.", "check_against_measurements": "This method missed its check: for six elements, differences between mean shifts were 0.32 V off, where 0.25 was allowed and predicting no change gives 0.44. That supports a large change's direction, and not its size. The other quantities are unchecked. No measured shift was compared for Yb.", "limits": "There is no silicon channel, gate metal or fixed charge, and the layer was put at the interface by hand. The potentials have no explicit long-range electrostatics. PET-MAD's energies favour large dipoles more than r²SCAN's do, so it probably exaggerates differences between layers. The slab's free faces can set its gap. The melt's height is fixed by an assumed volume for each oxide, which the added thickness mostly repeats.", "note": "This is one small glass. Its step scatters from glass to glass by 0.6 to 1.2 V, depending on the layer, so only the mean of many is a prediction. A state's shares are of its weight inside VASP's PAW spheres, and another division would give other shares.", "zero_of_the_shifts": "The blank only adds HfO₂ to HfO₂, which should shift nothing, yet its vacuum step lies 0.26 ± 0.05 V from that of the stack with no layer, for an unknown cause. So the zero of these shifts is unsure by about that much, and those from the blank were mostly more negative than the measured ones.", "threshold_shift_of_all_cells_V": {"mean": 0.003, "standard_error": 0.075, "cells": 128, "mean_from_the_stack_with_no_layer": 0.268}, "r2SCAN": {"vacuum_step_hafnia_less_silica_eV": -0.335, "slab_gap_eV": 3.868, "highest_filled_state_shares": {"O": 0.9, "Si": 0.0, "Hf": 0.09, "Yb": 0.0, "Ta": 0.0}, "lowest_empty_state_shares": {"O": 0.58, "Si": 0.39, "Hf": 0.0, "Yb": 0.03, "Ta": 0.0}, "threshold_shift_V": -0.549, "largest_force_left_eV_per_angstrom": 0.217, "dopants": {"Ta": {"effective_coordination_number": 4.2, "oxygen_bond_angstrom": 1.921, "share_of_its_oxygens_on_Si": 0.22, "share_of_its_oxygens_on_Hf": 0.33}, "Yb": {"effective_coordination_number": 4.81, "oxygen_bond_angstrom": 2.159, "share_of_its_oxygens_on_Si": 0.4, "share_of_its_oxygens_on_Hf": 0.52}}, "Si_O_Si_bridges": 42, "oxygens_on_one_Si": 11, "O_O_bonds": 0}, "structure_from_the_learned_potentials": {"cell_angstrom": [10.5, 10.5, 29.0], "elements": "O Si O O O O Si O O O Si O O Si O O Si Si Si O O Si O O O Si Si O Si O O O Si O O Si Si O O Si O Si O Si O O O O Si Si O O Si O O Si O O Si O O O O O O O Si O O O Si O O O Hf O O O O O Hf O O Hf O O Hf O O O Hf O O O Hf O O O Hf O Hf O O O O O O O O O O O Hf O O Hf Hf Hf O O Hf O O Hf Hf Hf Hf Hf Hf Hf O O O Hf Hf Hf O O O O O O Hf O Yb O Ta O Yb O O Yb O O Yb O O O Ta O O O O Yb O Yb", "tags": "0100100010110011011101001011001101001001100010000001001000010111011011111122122211121122122121122121112221121222221121222221212221111111211112121111111111111111111111", "positions_angstrom": [[7.891, 5.193, 6.246], [9.164, 1.485, 10.596], [6.822, 0.282, 7.975], [1.609, 0.13, 7.926], [2.251, 1.209, 9.982], [0.536, 1.276, 5.804], [8.693, 3.921, 6.91], [8.406, 7.182, 7.947], [3.858, 1.077, 12.042], [0.491, 7.145, 7.839], [9.305, 4.663, 9.957], [7.849, 1.923, 9.748], [2.058, 3.404, 5.296], [9.74, 7.282, 8.886], [9.766, 6.217, 10.05], [7.055, 8.983, 9.91], [4.563, 2.6, 8.184], [3.419, 1.15, 13.623], [3.332, 7.932, 11.417], [7.778, 4.712, 10.679], [5.439, 8.671, 7.679], [8.487, 9.048, 10.692], [3.94, 5.146, 5.157], [1.858, 6.798, 5.566], [3.186, 5.099, 9.756], [4.308, 0.776, 5.856], [6.284, 4.811, 10.242], [1.849, 1.582, 13.944], [6.03, 9.64, 8.829], [7.02, 7.79, 5.773], [9.688, 5.836, 12.791], [3.979, 2.569, 14.275], [7.302, 1.797, 8.242], [9.662, 8.701, 9.625], [4.41, 7.724, 5.411], [0.564, 7.515, 6.243], [9.179, 7.328, 13.247], [9.622, 7.086, 5.615], [4.414, 2.258, 5.107], [3.677, 3.897, 10.762], [8.898, 10.5, 11.231], [1.221, 1.483, 8.728], [6.127, 2.892, 8.282], [3.434, 6.524, 5.893], [5.669, 5.675, 9.06], [3.928, 3.719, 7.23], [5.436, 10.142, 5.498], [4.317, 1.161, 7.447], [8.194, 6.815, 6.366], [3.628, 3.622, 5.641], [8.135, 2.38, 6.958], [4.083, 7.532, 9.963], [0.884, 2.815, 6.225], [3.536, 6.479, 7.503], [10.251, 1.429, 9.376], [1.424, 10.497, 6.304], [8.848, 4.271, 8.47], [2.868, 0.084, 5.568], [5.616, 8.594, 6.062], [0.054, 3.939, 10.537], [0.703, 9.109, 5.985], [10.306, 8.053, 14.139], [2.677, 3.745, 11.954], [4.824, 10.394, 9.734], [10.112, 3.799, 6.136], [4.08, 2.724, 9.703], [4.055, 6.255, 9.013], [1.507, 2.741, 7.741], [5.228, 4.296, 11.29], [8.505, 8.098, 11.986], [3.469, 0.306, 10.638], [2.776, 9.434, 11.108], [7.989, 6.499, 18.021], [8.353, 0.942, 18.036], [10.072, 0.616, 22.364], [8.325, 10.0, 22.077], [6.708, 9.164, 15.436], [6.573, 9.678, 23.888], [8.323, 7.276, 21.885], [8.32, 2.027, 21.877], [7.75, 7.512, 16.144], [1.095, 6.444, 17.775], [9.02, 0.835, 15.045], [4.821, 8.531, 23.466], [10.005, 6.075, 19.963], [6.626, 0.854, 20.286], [1.321, 8.532, 23.469], [1.321, 4.754, 22.079], [6.11, 4.226, 16.824], [4.821, 10.001, 22.074], [8.321, 3.278, 23.463], [6.375, 3.268, 19.709], [8.322, 4.752, 22.077], [1.25, 3.858, 16.461], [8.206, 7.582, 19.817], [3.073, 1.985, 23.833], [3.076, 7.237, 23.842], [6.561, 8.573, 19.672], [6.572, 5.865, 22.368], [4.603, 1.004, 18.018], [3.148, 10.206, 18.371], [2.978, 6.642, 20.238], [4.819, 4.753, 22.078], [6.568, 7.237, 23.836], [6.571, 1.986, 23.831], [4.883, 5.806, 18.507], [3.067, 7.485, 15.663], [4.818, 7.278, 21.882], [0.564, 3.712, 19.121], [4.819, 2.027, 21.877], [10.068, 1.984, 23.836], [1.321, 10.002, 22.076], [3.071, 0.616, 22.362], [1.318, 7.28, 21.887], [1.504, 0.989, 18.11], [8.168, 2.03, 19.698], [8.323, 8.53, 23.468], [4.155, 6.158, 16.68], [3.07, 9.678, 23.889], [1.318, 2.029, 21.879], [4.82, 3.278, 23.463], [10.073, 9.677, 23.892], [10.069, 7.235, 23.845], [1.169, 7.354, 19.634], [10.071, 5.868, 22.371], [1.537, 2.214, 19.727], [1.32, 3.28, 23.465], [6.573, 0.615, 22.361], [3.07, 5.868, 22.37], [7.672, 0.257, 16.234], [8.519, 3.795, 18.52], [3.275, 3.13, 19.734], [3.166, 0.502, 20.217], [10.146, 5.01, 18.046], [6.757, 4.85, 18.597], [4.847, 1.948, 19.737], [6.571, 4.426, 23.891], [6.666, 6.058, 20.291], [7.955, 6.855, 14.244], [10.04, 1.1, 20.153], [3.791, 4.472, 15.68], [10.071, 4.425, 23.893], [4.905, 7.379, 19.763], [3.069, 4.426, 23.893], [4.735, 8.512, 14.556], [9.325, 2.278, 11.952], [1.965, 3.615, 14.845], [5.771, 6.881, 15.948], [10.198, 10.192, 18.413], [6.803, 3.927, 14.149], [9.552, 5.7, 16.048], [0.977, 6.885, 15.514], [0.053, 3.365, 14.157], [2.064, 6.99, 11.614], [1.111, 5.234, 11.94], [4.126, 8.444, 18.28], [1.506, 8.967, 18.527], [4.411, 7.917, 12.609], [5.554, 3.274, 15.301], [1.697, 5.349, 14.157], [8.839, 9.012, 16.958], [3.865, 10.377, 14.452], [6.254, 1.635, 15.736], [10.262, 1.373, 13.545], [9.866, 8.666, 19.834], [8.82, 4.638, 14.323]]}, "structure_after_r2SCAN": {"cell_angstrom": [10.5, 10.5, 29.0], "elements": "O Si O O O O Si O O O Si O O Si O O Si Si Si O O Si O O O Si Si O Si O O O Si O O Si Si O O Si O Si O Si O O O O Si Si O O Si O O Si O O Si O O O O O O O Si O O O Si O O O Hf O O O O O Hf O O Hf O O Hf O O O Hf O O O Hf O O O Hf O Hf O O O O O O O O O O O Hf O O Hf Hf Hf O O Hf O O Hf Hf Hf Hf Hf Hf Hf O O O Hf Hf Hf O O O O O O Hf O Yb O Ta O Yb O O Yb O O Yb O O O Ta O O O O Yb O Yb", "tags": "0100100010110011011101001011001101001001100010000001001000010111011011111122122211121122122121122121112221121222221121222221212221111111211112121111111111111111111111", "positions_angstrom": [[7.891, 5.193, 6.246], [9.148, 1.485, 10.591], [6.822, 0.282, 7.975], [1.609, 0.13, 7.926], [2.251, 1.207, 9.983], [0.536, 1.276, 5.804], [8.693, 3.921, 6.91], [8.406, 7.182, 7.947], [3.985, 0.968, 11.973], [0.491, 7.145, 7.839], [9.338, 4.651, 9.953], [7.836, 1.894, 9.745], [2.058, 3.404, 5.296], [9.74, 7.282, 8.886], [9.8, 6.199, 10.025], [7.069, 9.017, 9.915], [4.563, 2.6, 8.184], [3.505, 0.972, 13.538], [3.279, 7.904, 11.337], [7.808, 4.721, 10.662], [5.439, 8.671, 7.679], [8.502, 9.04, 10.698], [3.94, 5.146, 5.157], [1.858, 6.798, 5.566], [3.2, 5.056, 9.768], [4.308, 0.776, 5.856], [6.311, 4.825, 10.244], [1.931, 1.37, 13.742], [6.03, 9.64, 8.829], [7.02, 7.79, 5.773], [9.716, 5.718, 12.658], [4.033, 2.388, 14.201], [7.302, 1.797, 8.242], [9.667, 8.702, 9.619], [4.41, 7.724, 5.411], [0.564, 7.515, 6.243], [9.128, 7.162, 13.159], [9.622, 7.086, 5.615], [4.414, 2.258, 5.107], [3.72, 3.856, 10.771], [8.959, 10.484, 11.253], [1.221, 1.483, 8.728], [6.127, 2.892, 8.282], [3.434, 6.524, 5.893], [5.667, 5.678, 9.065], [3.928, 3.719, 7.23], [5.436, 10.142, 5.498], [4.317, 1.161, 7.447], [8.194, 6.815, 6.366], [3.628, 3.622, 5.641], [8.135, 2.38, 6.958], [4.012, 7.536, 9.883], [0.884, 2.815, 6.225], [3.536, 6.479, 7.503], [10.244, 1.414, 9.37], [1.424, 10.497, 6.304], [8.848, 4.271, 8.47], [2.868, 0.084, 5.568], [5.616, 8.594, 6.062], [0.098, 3.898, 10.48], [0.703, 9.109, 5.985], [10.2, 7.905, 14.09], [2.738, 3.674, 11.977], [4.802, 10.358, 9.684], [10.112, 3.799, 6.136], [4.09, 2.69, 9.702], [4.044, 6.221, 9.004], [1.507, 2.741, 7.741], [5.255, 4.287, 11.276], [8.478, 8.019, 11.937], [3.469, 0.264, 10.591], [2.722, 9.414, 11.052], [8.092, 6.235, 17.766], [8.407, 0.729, 17.75], [10.114, 0.332, 22.049], [8.367, 9.716, 21.762], [6.801, 8.996, 15.142], [6.615, 9.394, 23.574], [8.366, 6.992, 21.57], [8.362, 1.742, 21.563], [7.708, 7.326, 15.958], [1.225, 6.101, 17.545], [9.134, 0.687, 14.862], [4.864, 8.246, 23.152], [10.076, 5.81, 19.699], [6.67, 0.563, 20.001], [1.363, 8.248, 23.155], [1.363, 4.469, 21.765], [6.635, 4.18, 16.345], [4.864, 9.717, 21.76], [8.363, 2.993, 23.149], [6.34, 2.891, 19.171], [8.365, 4.467, 21.763], [1.577, 3.442, 16.239], [8.25, 7.315, 19.532], [3.115, 1.701, 23.519], [3.119, 6.952, 23.527], [6.574, 8.242, 19.322], [6.614, 5.581, 22.054], [4.647, 0.569, 17.704], [3.139, 9.862, 18.048], [3.026, 6.328, 19.953], [4.862, 4.469, 21.764], [6.611, 6.953, 23.522], [6.613, 1.701, 23.517], [4.958, 5.458, 18.205], [3.03, 7.42, 15.424], [4.86, 6.993, 21.567], [0.633, 3.418, 18.805], [4.862, 1.742, 21.563], [10.11, 1.7, 23.522], [1.363, 9.718, 21.762], [3.114, 0.332, 22.048], [1.361, 6.995, 21.573], [1.55, 0.66, 17.816], [8.204, 1.765, 19.412], [8.365, 8.245, 23.153], [4.059, 6.135, 16.54], [3.113, 9.394, 23.575], [1.36, 1.745, 21.565], [4.862, 2.993, 23.149], [10.116, 9.392, 23.578], [10.111, 6.95, 23.531], [1.222, 7.08, 19.357], [10.113, 5.583, 22.057], [1.571, 1.908, 19.405], [1.362, 2.996, 23.151], [6.616, 0.33, 22.047], [3.113, 5.584, 22.056], [7.715, 0.098, 15.964], [8.603, 3.573, 18.424], [3.326, 2.741, 19.406], [3.199, 0.114, 19.901], [10.169, 4.767, 17.843], [6.826, 4.572, 18.283], [4.881, 1.547, 19.406], [6.613, 4.142, 23.577], [6.725, 5.757, 19.99], [7.917, 6.574, 14.106], [10.079, 0.809, 19.857], [4.045, 4.452, 15.422], [10.113, 4.141, 23.579], [4.957, 7.022, 19.483], [3.112, 4.142, 23.579], [4.791, 8.354, 14.4], [9.246, 2.312, 11.932], [2.153, 3.454, 14.58], [5.721, 6.841, 15.872], [10.216, 9.911, 18.127], [6.886, 3.666, 13.694], [9.698, 5.351, 15.849], [0.962, 6.736, 15.378], [0.23, 3.239, 13.904], [2.007, 6.978, 11.562], [1.167, 5.167, 11.912], [4.069, 8.007, 17.98], [1.498, 8.63, 18.154], [4.425, 7.834, 12.454], [5.724, 3.203, 15.017], [1.764, 5.269, 14.062], [8.824, 8.787, 16.765], [3.922, 10.21, 14.382], [6.375, 1.527, 15.515], [10.361, 1.231, 13.348], [9.918, 8.374, 19.554], [8.902, 4.364, 14.107]]}, "run_times": ["melt and quench of 2 cells with the learned potential PET-MAD, 64 runs (166 atoms): 2,061 to 5,567 s each on 4 vCPUs (AMD EPYC, Intel Xeon).", "r²SCAN relaxation in VASP, 128 runs (166 atoms): 935 to 7,889 s each on 16 vCPUs (AMD EPYC, Intel Xeon).", "HSE06 single point in VASP, 4 runs (166 atoms): 1,552 to 1,945 s each on 16 vCPUs (AMD EPYC)."]}